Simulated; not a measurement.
{"formula": "Ti2ON2", "space_group": "P1", "property": "orbital make-up of the electronic states", "method": {"name": "r²SCAN, with Löwdin's projections of the states", "program": "our DFT code", "known_error": "In our tests on 61 crystals, our DFT code and VASP agreed within 0.05 eV on a centre and 1 point on a share nine times in ten, but another choice of orbitals often changes a share by 10 to 60% of itself, and typically moves a centre by 0.1 eV, or by 0.3 for an early metal's d and 0.7 for a metal's p."}, "notes": ["Our DFT code projects the states on free atoms' orbitals, made orthogonal by Löwdin's method, and our own script averages over energy, so counts and shares are approximate.", "A shell's centre is the mean energy of the middle 80% of its filled states, over all its element's atoms, and its marks are the means around their 10% and 90% points. Its count includes its share of the bonds, so a formally empty shell has one too.", "What a shell has below the lowest energy that is counted, as in the 2s bands of N, O and F, is left out, so its count can be short.", "Energies are from the valence-band top, and states are counted down to −12 eV. A shell may have gaps between its marks, so its centre is a mean and needn't be a level. Weight in a distant band can pull a mark far out, and the centre too.", "The shares of the highest filled and the lowest empty state are means over any states that are degenerate with them. Those within 0.3 eV can differ, since a flatter band nearby can outweigh that state.", "The rest of the states lies in shells that aren't named, such as most elements' outer s, or in no orbital, as between the atoms. Most metals' empty p shells aren't projected on, so their neighbours' counts and shares take in part of that weight.", "The remaining notes are on the crystal's structure and ground state.", "The gap in r²SCAN is typically 20 to 30% too narrow, by our tests."], "values": {"filled_shells": {"Ti 3d": {"electrons_per_atom": 2.1, "centre_eV": -3.27, "lower_mark_eV": -5.2, "upper_mark_eV": -1.1}, "O 2p": {"electrons_per_atom": 4.9, "centre_eV": -4.01, "lower_mark_eV": -5.4, "upper_mark_eV": -1.5}, "N 2p": {"electrons_per_atom": 4.1, "centre_eV": -2.53, "lower_mark_eV": -4.7, "upper_mark_eV": -0.7}}, "shares_within_0.3_eV_of_the_valence_band_top_percent": {"N 2p": 70, "Ti 3d": 15, "O 2p": 12, "the rest": 3}, "shares_within_0.3_eV_of_the_conduction_band_bottom_percent": {"Ti 3d": 91, "N 2p": 5, "O 2p": 2, "the rest": 1}, "shares_of_the_highest_filled_state_percent": {"N 2p": 72, "O 2p": 15, "Ti 3d": 10, "the rest": 3}, "shares_of_the_lowest_empty_state_percent": {"Ti 3d": 91, "N 2p": 5, "O 2p": 2, "the rest": 1}}, "structure": {"cell": {"a": 8.162, "b": 8.162, "c": 8.163, "alpha": 109.38, "beta": 109.54, "gamma": 109.39}, "sites": [["Ti", "1a", 0, 0, 0], ["Ti", "1a", 0.0048, 0.5053, 0.5223], ["Ti", "1a", 0.0459, 0.2612, 0.8153], ["Ti", "1a", 0.2109, 0.4653, 0.2631], ["Ti", "1a", 0.2533, 0.7122, 0.9797], ["Ti", "1a", 0.2744, 0.2334, 0.486], ["Ti", "1a", 0.3035, 0.0586, 0.7726], ["Ti", "1a", 0.4696, 0.7589, 0.7306], ["Ti", "1a", 0.5138, 0.0252, 0.533], ["Ti", "1a", 0.5182, 0.5325, 0.0354], ["Ti", "1a", 0.5636, 0.2737, 0.3098], ["Ti", "1a", 0.7197, 0.976, 0.2729], ["Ti", "1a", 0.7496, 0.2971, 0.0549], ["Ti", "1a", 0.7665, 0.8131, 0.5611], ["Ti", "1a", 0.8014, 0.5552, 0.7632], ["Ti", "1a", 0.9817, 0.777, 0.2363], ["O", "1a", 0.0209, 0.5646, 0.2904], ["O", "1a", 0.2355, 0.7911, 0.7516], ["O", "1a", 0.2787, 0.2888, 0.745], ["O", "1a", 0.2841, 0.2499, 0.2481], ["O", "1a", 0.4651, 0.9779, 0.2459], ["O", "1a", 0.4681, 0.7416, 0.4686], ["O", "1a", 0.7379, 0.5038, 0.9726], ["O", "1a", 0.9722, 0.0262, 0.2552], ["N", "1a", 0.0054, 0.4684, 0.7447], ["N", "1a", 0.052, 0.0045, 0.7851], ["N", "1a", 0.0622, 0.7906, 0.0337], ["N", "1a", 0.2354, 0.9663, 0.4796], ["N", "1a", 0.2496, 0.4776, 0.5295], ["N", "1a", 0.289, 0.5265, 0.0744], ["N", "1a", 0.4988, 0.2784, 0.0591], ["N", "1a", 0.5166, 0.7489, 0.9794], ["N", "1a", 0.5486, 0.2908, 0.5711], ["N", "1a", 0.5613, 0.0549, 0.7946], ["N", "1a", 0.736, 0.7817, 0.7929], ["N", "1a", 0.7498, 0.7421, 0.2931], ["N", "1a", 0.7765, 0.553, 0.5081], ["N", "1a", 0.7836, 0.0637, 0.558], ["N", "1a", 0.789, 0.2416, 0.2859], ["N", "1a", 0.9657, 0.2423, 0.0126]], "relaxed_in": "r²SCAN", "starting_structure": "a calculated one from the Materials Project"}, "ground_state": {"method": "r²SCAN", "program": "our DFT code", "energy_above_hull_meV_per_atom": 61, "magnetic_order": "none"}, "run_times": {"this_property": ["Our DFT code, r²SCAN single point with density of states (40 atoms, 4×4×4 k-mesh, 9×9×9 k-mesh for the density of states): 15 min on 16 vCPUs (AMD EPYC)."]}}